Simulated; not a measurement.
{"formula": "Pd3Zn5", "space_group": "Cmmm", "property": "plasma frequency and Fermi velocity", "method": {"name": "r²SCAN", "program": "The DFT code and BoltzTraP2 26.3.1", "known_error": "In our tests on 28 metals, its plasma frequencies missed the measured ones by 13% in the median and were mostly too high, most of all in the magnets Fe and FeSn, at 1.7 and 2.6 times the measured."}, "notes": ["BoltzTraP2 interpolated the bands from 2013 irreducible k-points. The sums over the Fermi surface are at 300 K, without spin–orbit coupling. The plasma frequency is Drude's, unscreened. All electrons are taken to have one mean free path λ, which isn't calculated. Correlations that make electrons heavier are left out."], "caution": "The crystal's structure or ground state is in some doubt; see the notes after the results.", "structure": {"cell": {"a": 7.423, "b": 7.535, "c": 4.006}, "sites": [["Pd", "2a", 0, 0, 0], ["Pd", "4h", 0.2833, 0, 0.5], ["Zn", "2b", 0.5, 0, 0], ["Zn", "4e", 0.25, 0.25, 0], ["Zn", "4j", 0, 0.2211, 0.5]], "relaxed_in": "r²SCAN", "starting_structure": "a calculated one from the Alexandria database"}, "values": {"plasma_frequency_eV": 6.19, "rms_fermi_velocity_1e5_m_per_s": 7.71, "resistivity_times_mean_free_path_1e-16_ohm_m2": 11.2, "lowest_plasma_frequency_eV": 5.3, "highest_plasma_frequency_eV": 7.01, "resistivity_times_mean_free_path_along_best_axis_1e-16_ohm_m2": 10.1, "resistivity_times_mean_free_path_along_worst_axis_1e-16_ohm_m2": 13.1}, "ground_state": {"method": "r²SCAN", "program": "dft", "energy_above_hull_meV_per_atom": 18, "magnetic_order": "none"}, "notes_on_the_results": {"notes": ["The plasma frequency is 7.01 eV along b, 6.15 along c and 5.30 along a, with a root mean square of 6.19. On their own k-mesh, these sums have 0.35 states per eV and atom at the Fermi level.", "The resistivity times λ is 10.1 × 10⁻¹⁶ Ω m² along b, 10.9 along c and 13.1 along a, with a harmonic mean of 11.2.", "The remaining notes are on the crystal's structure and ground state.", "Learned potentials relaxed some other structures of this formula and put them higher, and DFT didn't calculate them, so one may still be lower."]}, "run_times": {"this_property": ["r²SCAN single point with band energies (8 atoms, 384 k-points, bands at 124 k-points): 22 s on 4 vCPUs (AMD EPYC).", "r²SCAN single point with band energies, 7 runs (8 atoms, 384 k-points): from 9 s (bands at 300 k-points) to 18 s (bands at 1,006 k-points) on 16 vCPUs (AMD EPYC), summing to 97 s.", "BoltzTraP2, band interpolation and Boltzmann transport, 4 runs (8 atoms, 5 bands): from 12 s (124 irreducible k-points) to 40 s (2,013 irreducible k-points) on 4 vCPUs (AMD EPYC), summing to 81 s.", "Together these used 33 vCPU-minutes."]}}